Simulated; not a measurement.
{"formula": "Tl2S", "space_group": "R3", "property": "relaxed structure and ground state", "method": {"name": "SCAN", "program": "VASP 6.6.1", "in_general": "The crystal is relaxed with density functional theory in VASP, a plane-wave PAW code, using SCAN, a meta-GGA functional, with spin. DFT starts from a learned potential's guess (PET-MAD or PET-OMat) where that lies near the starting structure, and from the starting structure too where the guess goes far. A few collinear magnetic orders are tried wherever a moment survives, and the relaxation keeps the starting symmetry unless such an order lowers it. All this is at 0 K, for perfectly ordered crystals, without zero-point energy, spin–orbit coupling, a Hubbard U or long-range dispersion forces. VASP gives the energies, forces and stresses, and our own optimiser moves the atoms and the cell, with the stress corrected for the finite cutoff.", "caveats": ["Spin–orbit coupling, which is left out, may narrow this gap. In our tests on 202 insulators with thallium, pooled over methods from PBE and r²SCAN to hybrids and G₀W₀, it took 0.15 eV off the gap in the median, and up to 1.0."]}, "caution": "Some of these results are doubtful; see the notes after them.", "structure": {"cell": {"a": 12.344, "c": 18.467}, "sites": [["Tl", "9b", 0.085, 0.8702, 0], ["Tl", "9b", 0.0982, 0.5683, 0.9888], ["Tl", "9b", 0.1016, 0.5705, 0.3233], ["Tl", "9b", 0.1987, 0.4356, 0.845], ["Tl", "9b", 0.2137, 0.0857, 0.8358], ["Tl", "9b", 0.21, 0.0852, 0.5003], ["S", "3a", 0, 0, 0.098], ["S", "3a", 0, 0, 0.3975], ["S", "3a", 0, 0, 0.7366], ["S", "9b", 0.0009, 0.6643, 0.1082], ["S", "9b", 0.0018, 0.3368, 0.7284]], "relaxed_in": "SCAN", "starting_structure": "a measured one from the Crystallography Open Database", "before_relaxation": {"space_group": "R3", "cell": {"a": 12.15, "c": 18.19}, "sites": [["Tl", "9b", 0.0773, 0.8743, 0], ["Tl", "9b", 0.0935, 0.562, 0.9812], ["Tl", "9b", 0.0948, 0.5679, 0.3122], ["Tl", "9b", 0.1986, 0.426, 0.8494], ["Tl", "9b", 0.2045, 0.0791, 0.8298], ["Tl", "9b", 0.2066, 0.0821, 0.496], ["S", "3a", 0, 0, 0.1146], ["S", "3a", 0, 0, 0.3859], ["S", "3a", 0, 0, 0.7187], ["S", "9b", 0.0025, 0.663, 0.105], ["S", "9b", 0.0099, 0.3425, 0.7248]]}}, "values": {"volume_Å3_per_atom": 30.09, "density_g_per_cm3": 8.11, "formation_energy_eV_per_atom": -0.393, "band_gap_eV": 1.02, "least_direct_gap_eV": 1.23, "magnetic_order": "none"}, "measured": ["Measured at an unlisted temperature: a = 12.150 Å and c = 18.190 Å (Giester et al., Journal of Solid State Chemistry, 2002; COD 9012277). The relaxed volume is 4.8% larger. In the measured cell, the relaxed fractional coordinates put the farthest atom 0.37 Å from its measured place. One Tl atom's 2 nearest Tl in the measured crystal lie at a mean of 3.49 Å, and in the relaxed one the same atoms lie at a mean of 3.65 Å. Either the calculation or the measurement may be at fault, since published coordinates are often much less sure than the cell."], "notes_on_the_results": {"notes": ["Relaxed Tl₂S: space group R3, 27 atoms in the primitive cell, 30.09 Å³ per atom, 8.11 g/cm³", "Neighbours: Tl1, Tl2, Tl3 and Tl5 have 3 S at 2.85 to 3.05 Å and 5 Tl at 3.63 to 3.84 Å. Tl4 has 3 S (1 at 2.88, 1 at 2.89 and 1 at 3.01 Å) and 4 Tl (2 at 3.65, 1 at 3.67 and 1 at 3.75 Å). Tl6 has 3 S (1 at 2.86, 1 at 2.95 and 1 at 2.96 Å) and 7 Tl at 3.73 to 3.91 Å. S1, S2, S3 and S5 have 6 Tl at 2.86 to 3.01 Å [STl₆ octahedron, angles 75 to 106°]. S4 has 6 Tl at 2.85 to 3.05 Å [STl₆ octahedron, angles 74 to 106°].", "The strongest bonds, judged by their lengths, form layers, and the shortest contact between those is Tl–Tl at 3.65 Å.", "DFT ends in this structure from a learned potential's guess. From the starting structure it ends in a similar one, which isn't clearly lower.", "Formation energy: −0.393 eV per atom, from hcp Tl (space group P6_3/mmc) and orthorhombic S₈ (space group Fddd).", "Magnetism: no moments survive from a start with parallel spins.", "Band gap (SCAN): 1.02 eV, indirect, from Γ to the zone-boundary point k = (0, 0.5, 1). The least direct gap is 1.23 eV, at a point near k = (0.06, 0.2, 0.44). Spin–orbit coupling, which is left out, may narrow this gap. In our tests on 202 insulators with thallium, pooled over methods from PBE and r²SCAN to hybrids and G₀W₀, it took 0.15 eV off the gap in the median, and up to 1.0. Here k is in the reciprocal axes of the conventional cell."]}, "run_times": {"this_calculation": ["The learned potential PET-MAD, first guess at the structure, which DFT may not use (27 atoms): 13 s on 4 vCPUs (AMD EPYC).", "VASP, SCAN single point, 2 runs (27 atoms, 9 k-points, spin-polarised, light settings): 4.3 to 5.5 min each on 16 vCPUs.", "The learned potential PET-OMat, finite-difference Hessian to precondition DFT's relaxation, 5 runs (27 atoms): 14 to 22 s each on 4 vCPUs (AMD EPYC), summing to 89 s.", "VASP, SCAN relaxation, 5 runs (27 atoms): from 15 min (32 k-points, 4 steps) to 49 min (32 k-points, 11 steps) on 16 vCPUs (AMD EPYC), summing to 2.5 h.", "VASP, SCAN single point with band energies (27 atoms, 3×3×3 k-mesh, bands at 146 k-points): 90 min on 16 vCPUs (AMD EPYC).", "Together these used 66 vCPU-hours."]}}